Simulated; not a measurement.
{"formula": "La5P4O", "space_group": "I4", "property": "optical response and colour of a metal", "method": {"name": "r²SCAN+rVV10", "program": "dft", "known_error": "In our tests on 21 metals, its reflectance near 633 nm missed the measured one by 4 percentage points in the median, but by 19 to 28 in copper, TiN and AuAl₂, and in an earlier test by 38 in VN."}, "notes": ["The spectrum is that of independent particles, without local fields or spin–orbit coupling. The free electrons' damping isn't calculated, but taken as 0.1 eV. The transitions between bands are smeared by 0.1 eV, and their lifetimes, which would smooth peaks and dips, are left out.", "A reflectance is a flat surface's at normal incidence, and the colour is that of its mirror reflection in daylight. They and ε are means over polarisations. The film is free-standing and has that mean ε, and the sunlight is AM1.5G. The sphere is far smaller than the wavelength, and a value for a range is a mean over photon energy.", "r²SCAN+rVV10 misplaces the f levels of La, so the transitions from or to them are unreliable.", "The lowest plasmon is taken as the first energy at which ε₁ rises through zero with an ε₂ under 2, or under 5 if that zero is sharp. The strongest peak of energy loss can lie far higher."], "structure": {"cell": {"a": 9.29, "c": 5.978}, "sites": [["La", "2a", 0, 0, 0], ["La", "8c", 0.0962, 0.2896, 0.4483], ["P", "8c", 0.0954, 0.3, 0.9483], ["O", "2a", 0, 0, 0.3888]], "relaxed_in": "r²SCAN+rVV10", "starting_structure": "a calculated one from the Alexandria database"}, "values": {"unscreened_plasma_energy_of_free_electrons_eV": 2.66, "least_unscreened_plasma_energy_over_polarisations_eV": 2.45, "polarisation_of_plasmon_and_onset": "along c", "lowest_plasmon_eV": 0.97, "interband_onset_eV": null, "width_of_clear_window_above_plasmon_eV": 0.36, "reflectance_percent": {"450 nm": 28, "550 nm": 29, "633 nm": 31, "650 nm": 31}, "permittivity_at_633_nm": {"ε1": 8.2, "ε2": 6.7}, "interband_ε2": {"0.5 eV": 11, "0.75 eV": 3.5, "1 eV": 1.4, "1.25 eV": 1.1, "1.5 eV": 3.3, "2 eV": 6.7, "3 eV": 5.9, "5 eV": 6.9}, "colour_CIELAB": {"L*": 61, "a*": 1, "b*": 2, "C*": 2}, "sunlight_absorbed_by_an_opaque_piece_percent": 68, "daylight_through_a_10_nm_film_percent": 51, "width_of_hyperbolic_range_eV": 0.0, "absorption_of_a_small_sphere_in_water_um2_per_um3": {"400 to 700 nm": 10, "700 to 1350 nm": 5.4}, "mean_interband_ε2_from_800_to_2500_nm": 3.1}, "ground_state": {"method": "r²SCAN+rVV10", "program": "dft", "energy_above_hull_meV_per_atom": 50, "magnetic_order": "none"}, "notes_on_the_results": {"notes": ["The free electrons' plasma energy is 2.66 eV (2.4 across c and 3.0 along c). The plasmon is given for light polarised along c, where the crystal conducts best. With the transitions between bands, the lowest plasmon lies at 0.97 eV, where that polarisation's ε₁ rises through zero and ε₂, with the free electrons' part, is 1.4. By axis, the lowest plasmons are: none under 8 eV (a zero at 1.00 eV is too damped) across c and 0.97 eV along c.", "Up to 8 eV, the mean ε₂ of the transitions between bands has local peaks of 9.4 at 3.8 eV and 8.5 at 6.7 eV. For light polarised along c, the ε₂ of the transitions between bands is already over 1 at 0.3 eV, the lowest energy that is looked at, so no onset is given. But it falls under 1 higher up. Counting only energies below 5 eV, it stays there longest from 0.69 eV, and that stretch ends at 1.33 eV. It stays under 1 from the plasmon up to 1.33 eV, which is a clear window of 0.36 eV.", "At 633 nm, depending on the polarisation, it reflects 30% across c and 33% along c, a contrast of 3 points.", "Between 0.5 and 5 eV, a small sphere of it in water absorbs with its most prominent peak at 0.86 eV, where its cross-section for each volume is 28 μm² per μm³ and ε is −3.1 + 2.0i for the polarisation that absorbs most. By 5 eV that cross-section has risen further, to 53. The sphere's plasmon needs ε₁ near −3.5 and a small ε₂.", "From 6.59 eV to 6.87 eV, ε₁ is negative for one polarisation and positive for another. But to count as hyperbolic it has to be larger in size than ε₂ in both, and no such range is 0.05 eV wide. Within that stretch it comes nearest at 6.70 eV, where ε is 0.95 + 8.6i across c and −0.88 + 8.3i along c."]}, "run_times": {"this_property": ["r²SCAN+rVV10 single point with independent-particle optics (10 atoms, 256 k-points, 128-point k-mesh for the optics, 174 bands, k·p interpolation between the k-points): 2.2 min on 4 vCPUs (AMD EPYC)."]}}